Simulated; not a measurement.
{"material": "amorphous ZrO₂", "defect": "H in place of O", "method": "These results are calculated by density functional theory, in the hybrid HSE06 unless a key names another functional. The film is modelled by 6 periodic cells, with no surface, which were chosen from 12 for a low energy and a wide gap. First the learned potential PET-MAD-S 1.6 quenched them from the melt at about 70 K/ps, with springs to keep hot anions from pairing. r²SCAN then aged each by keeping whichever of over 100 local disturbances lowered it, and r²SCAN+rVV10 relaxed it to zero stress. Plain r²SCAN then relaxed its atoms once more. Each site is a random O atom of a cell. The film only relaxes about the defect, and isn't melted or annealed with it, so an impurity that was there during growth may be bonded otherwise. Our plane-wave PAW DFT code relaxed each charge at fixed volume and spin, first in r²SCAN (500 eV) from distorted starts and from the neighbouring charges' structures, and then in HSE06 (450 eV) from the best of those, at Γ. Spin–orbit coupling and zero-point motion are left out. Charged cells have Kumagai and Oba's correction, and vertical levels that of Gake et al., both in our own code, with the film's dielectric constants from perturbation theory in r²SCAN, at Γ in one to three of its cells.", "known_error": "In our tests, mostly on vacancies, H and main-group guests in oxides and nitrides, a site's thermodynamic level in HSE06 moved by 0.05 eV in VASP at the same structures (root mean square), by 0.2 in a cell four times as large, and by 0.2 with 60% more starts, which moved a mean of six sites by 0.1. Most hardly moved, and a few by 1 eV or more. Those starts moved HSE06's vertical levels by 0.4 eV, and formation energies in both HSE06 and r²SCAN by 0.2, apart from two sites in Si₃N₄. Where we compared them, HSE06's gaps of such cells lay from about 1.5 eV under measured ones (SiO₂ and AlN) to about 1 over (Nb₂O₅), so whether a level near an edge is in a real film's gap isn't settled.", "check_against_measurements": "In HSE06, eleven vertical levels in amorphous oxides were 0.9 eV from measured absorption, photoemission and detrapping energies (root mean square), which misses our bar of 0.6, though an absorption also has the attraction that these leave out. The error in a change was 1.2 eV, against 2.1 for predicting none. HSE06's thermodynamic levels in two silicate glasses failed against redox potentials in melts: under 80% of pairs were in order, and changes were worse than predicting none. A melt compensates each charge and these cells don't, and the errors follow the defect's charge, by about 1 eV for each unit.", "definitions": "A level is the Fermi level at which two relaxed charges are equal in energy, whatever barrier lies between them. A vertical level keeps the atoms of its first charge, and has no attraction between electron and hole. Each method's edges are its own highest filled and lowest empty levels of the same cell with nothing added. They can be tail states, and they and the film's own traps can lie on the miscoordinated atoms that a fast quench leaves. U is the level at which a charge gains an electron less that at which it loses one. It is given only at sites where every carrier is on or beside the defect, so its mean needn't be the difference of the mean levels. A carrier counts as spread if under about half of it lies in a sphere of 15 atoms' volume. So small a cell can't hold a shallow, hydrogen-like state. A state with no unpaired electron is spin-restricted. Each method has its own state of each charge, which is the lowest that it found, except that one with a spread carrier has to be 0.7 eV lower to count, and one with a carrier trapped elsewhere 0.5 eV. Charges that weren't tried can be lower, as the film itself can trap further carriers. A bond is any contact within 0.45 Å of the covalent radii's sum that no third atom bridges at over 80°. Formation energies have the Fermi level at the method's own valence edge, and exchange atoms with H₂ molecules and O₂ molecules. They leave out what the glass itself gained, where undoing the defect shows a gain. An atom's spin or share is that in its Voronoi cell.", "charges_tried": ["+1", "0", "−1"], "site": "4 of 6", "place_angstrom": [6.88, 9.59, 5.28], "bonds_of_the_O_that_was_there_in_r2scan": "Zr at 2.14, Zr at 2.18, Zr at 2.25, Zr at 2.26 Å", "the_host_cells_atoms_by_number_of_bonds_in_r2scan": {"O": {"2": 1, "3": 39, "4": 31, "5": 1}, "Zr": {"5": 1, "6": 10, "7": 18, "8": 6, "9": 1}}, "structure_before_relaxing_made_from_the_r2scan_host": {"lattice_angstrom": [[11.041, -0.107, 0.122], [-0.105, 10.782, 0.028], [0.122, 0.026, 10.953]], "positions_angstrom": {"O1": [5.51, 8.08, 8.32], "O2": [8.86, 9.59, 6.84], "O3": [7.61, 2.28, 3.08], "O4": [1.16, 2.98, 8.62], "O5": [11.15, 0.5, 3.02], "O6": [10.38, 8.75, 3.16], "O7": [1.52, 3.02, 2.98], "O8": [6.47, 6.99, 5.69], "O9": [3.62, 4.67, 4.07], "O10": [1.68, 5.75, 6.64], "O11": [10.13, 2.62, 3.97], "O12": [0.01, 10.02, 5.31], "O13": [8.97, 2.96, 6.81], "O14": [3.44, 6.19, 1.74], "O15": [5.95, 10.81, 1.0], "O16": [10.96, 1.45, 0.61], "O17": [1.36, 7.7, 2.43], "O18": [6.65, 10.37, 7.87], "O19": [3.98, 9.47, 10.57], "O20": [6.3, 4.5, 7.44], "O21": [0.98, 7.93, 10.6], "O22": [0.72, 5.46, 1.34], "O23": [4.55, 5.43, 10.55], "O24": [4.47, 9.23, 6.11], "O25": [5.47, 8.26, 1.84], "O26": [9.02, 11.32, 9.09], "O27": [6.74, 1.75, 6.03], "O28": [7.2, 5.17, 1.77], "O29": [3.93, 6.95, 5.13], "O30": [5.68, 6.32, 3.46], "O31": [2.52, 0.99, 10.52], "O32": [7.64, -1.32, 10.39], "O33": [5.76, 2.84, 0.75], "O34": [9.82, 8.29, 8.94], "O35": [1.56, 7.88, 5.03], "O36": [2.75, 9.08, 8.3], "O37": [1.91, 10.08, 1.52], "O38": [4.08, 3.5, 6.29], "O39": [7.22, 4.72, 9.86], "O40": [0.88, 5.55, 4.19], "O41": [8.94, 8.22, 0.98], "O42": [7.56, 8.13, 3.37], "O43": [6.84, 4.45, 4.73], "O44": [9.06, 0.79, 5.12], "O45": [0.67, 7.89, 7.31], "O46": [8.34, 10.53, 2.71], "O47": [5.5, -0.41, 3.36], "O48": [9.83, 6.15, 10.54], "O49": [5.21, 0.97, 9.47], "O50": [3.99, 3.34, 8.91], "O51": [4.86, 1.91, 4.15], "O52": [9.47, 3.35, 9.7], "O53": [9.57, 6.08, 2.7], "O54": [1.84, 5.56, 9.3], "O55": [7.26, 2.23, 8.6], "O56": [9.19, 7.46, 5.36], "O57": [6.47, 7.07, 10.67], "O58": [8.13, 1.59, 0.54], "O59": [2.18, 0.72, 4.27], "O60": [10.13, 5.5, 7.65], "O61": [3.83, 1.21, 1.72], "O62": [4.37, 0.84, 7.04], "O63": [9.39, 4.86, 4.84], "O64": [3.43, 8.74, 3.34], "O65": [2.5, 3.34, 0.59], "O66": [1.54, 2.87, 5.88], "O67": [10.7, 0.94, 7.19], "O68": [9.55, 3.51, 1.63], "O69": [7.68, 6.7, 8.24], "O70": [0.52, 10.59, 9.18], "O71": [4.08, 5.98, 7.49], "Zr72": [10.72, 9.62, 7.65], "Zr73": [2.8, 7.58, 6.77], "Zr74": [7.3, 9.25, 1.59], "Zr75": [3.0, 2.78, 4.47], "Zr76": [8.45, 4.33, 8.25], "Zr77": [0.15, 6.69, 9.0], "Zr78": [5.44, 2.51, 7.7], "Zr79": [7.26, 0.61, 10.04], "Zr80": [8.38, 7.53, 10.12], "Zr81": [1.66, 1.44, 1.62], "Zr82": [7.89, 3.7, 0.48], "Zr83": [10.78, 4.38, 3.03], "Zr84": [10.85, 1.71, 9.5], "Zr85": [5.32, 11.05, 5.41], "Zr86": [4.04, 9.83, 1.67], "Zr87": [5.87, 1.57, 2.38], "Zr88": [5.1, 5.24, 5.52], "Zr89": [5.41, 8.26, 4.19], "Zr90": [10.85, 6.29, 5.84], "Zr91": [1.23, 9.45, 3.61], "Zr92": [1.96, 9.71, 10.28], "Zr93": [7.88, 6.15, 3.91], "Zr94": [2.4, 4.1, 7.58], "Zr95": [9.0, 9.47, 4.52], "Zr96": [2.4, 5.25, 0.23], "Zr97": [5.48, 6.19, 1.32], "Zr98": [2.59, 6.54, 3.58], "Zr99": [8.26, 3.01, 4.91], "Zr100": [0.26, 1.38, 5.06], "Zr101": [9.49, 1.45, 2.2], "Zr102": [7.15, 8.35, 7.05], "Zr103": [4.1, 2.28, 10.67], "Zr104": [10.69, 7.28, 1.55], "Zr105": [8.44, 0.9, 7.16], "Zr106": [4.62, 9.93, 8.41], "Zr107": [5.67, 6.0, 8.92], "H108": [6.88, 9.59, 5.28]}}, "gap_in_hse06_ev": 4.98, "gap_in_r2scan_ev": 3.82, "levels": [{"charges": "+1/0", "above_valence_edge_in_hse06_ev": 4.41, "below_conduction_edge_in_hse06_ev": 0.56, "above_valence_edge_in_r2scan_ev": 3.57, "notes_on_hse06": ["Here the spin changes on the atoms beside the H, and hardly on the H itself."]}, {"charges": "0/−1", "above_valence_edge_in_hse06_ev": 4.49, "below_conduction_edge_in_hse06_ev": 0.49, "above_valence_edge_in_r2scan_ev": 3.6, "notes_on_hse06": ["Here a carrier lies mainly on the film's atoms beyond the defect's first neighbours at charge −1, in a trap that the film has anyway or that the defect made."]}], "vertical_levels": [{"from_charge": "0", "to_charge": "+1", "above_valence_edge_in_hse06_ev": 3.47, "below_conduction_edge_in_hse06_ev": 1.51}], "states_in_hse06": [{"charge": "+1", "unpaired_electrons": 0, "lowest_of_the_charges_tried_at_fermi_levels": "below 4.41 eV", "formation_energy_in_hse06_ev": 0.34, "formation_energy_in_r2scan_ev": 1.39, "correction_included_in_hse06_ev": 0.01, "bonds_of_the_added_H": "Zr at 2.02, Zr at 2.13, Zr at 2.35 Å", "unpaired_electrons_tried_in_either_method": [0], "starts": {"HSE06": 1, "r²SCAN": 9}, "largest_force_ev_per_angstrom": 0.016, "relaxed_positions_of_atoms_that_moved_over_0.15_angstrom": {"O1": [5.75, 8.05, 8.32], "O2": [8.83, 9.74, 6.61], "O10": [1.63, 5.78, 6.82], "O18": [6.78, 10.3, 7.87], "O19": [3.91, 9.26, 10.73], "O25": [5.45, 8.31, 2.04], "O27": [6.77, 1.89, 5.97], "O28": [7.06, 5.04, 1.74], "O30": [5.81, 6.39, 3.56], "O33": [5.8, 2.63, 0.69], "O34": [9.32, 8.35, 8.58], "O36": [2.89, 9.01, 8.32], "O39": [7.13, 4.59, 9.89], "O42": [7.6, 8.23, 3.5], "O45": [0.63, 7.97, 7.45], "O47": [5.65, -0.32, 3.63], "O49": [5.21, 0.77, 9.42], "O51": [4.59, 2.0, 4.08], "O54": [1.83, 5.45, 9.41], "O59": [2.23, 0.73, 4.62], "O64": [3.37, 9.26, 3.62], "O69": [7.7, 6.46, 8.35], "Zr75": [2.87, 3.07, 4.44], "Zr78": [5.46, 2.47, 7.48], "Zr85": [4.02, 10.93, 5.01], "Zr89": [5.54, 8.31, 4.35], "Zr93": [7.94, 6.22, 4.07], "Zr102": [7.5, 8.24, 7.18], "Zr103": [4.18, 2.16, 10.57], "Zr106": [4.78, 9.89, 8.16], "H108": [6.91, 9.31, 5.44]}}, {"charge": "0", "unpaired_electrons": 1, "carriers": "on or beside the defect", "lowest_of_the_charges_tried_at_fermi_levels": "above 4.41 eV and below 4.49 eV", "formation_energy_in_hse06_ev": 4.75, "formation_energy_in_r2scan_ev": 4.97, "bonds_of_the_added_H": "Zr at 2.03, Zr at 2.16, Zr at 2.35 Å", "atoms_with_most_spin": [{"atom": "Zr102", "spin": 0.48, "from_the_added_atom_angstrom": 2.2, "bonds": "O at 2.07, O at 2.15, O at 2.15, H at 2.16, O at 2.22, O at 2.38, O at 2.46, O at 2.51 Å"}, {"atom": "Zr80", "spin": 0.15, "from_the_added_atom_angstrom": 5.1, "bonds": "O at 2.02, O at 2.04, O at 2.08, O at 2.09, O at 2.09, O at 2.20 Å"}], "unpaired_electrons_tried_in_either_method": [1], "starts": {"HSE06": 1, "r²SCAN": 22}, "largest_force_ev_per_angstrom": 0.038, "relaxed_positions_of_atoms_that_moved_over_0.15_angstrom": {"O1": [5.66, 8.01, 8.3], "O2": [8.89, 9.74, 6.67], "O9": [3.69, 4.8, 4.04], "O18": [6.81, 10.34, 7.95], "O19": [3.89, 9.21, 10.79], "O21": [0.87, 8.03, 10.57], "O25": [5.46, 8.31, 2.05], "O27": [6.79, 1.89, 5.98], "O28": [6.98, 4.98, 1.69], "O30": [5.83, 6.39, 3.55], "O33": [5.8, 2.6, 0.65], "O34": [9.57, 8.27, 8.65], "O39": [7.1, 4.57, 9.87], "O42": [7.6, 8.24, 3.53], "O47": [5.64, -0.32, 3.62], "O49": [5.17, 0.76, 9.42], "O51": [4.59, 2.01, 4.07], "O59": [2.24, 0.75, 4.6], "O62": [4.37, 0.8, 6.88], "O64": [3.36, 9.25, 3.61], "O69": [7.73, 6.42, 8.35], "Zr75": [2.87, 3.07, 4.43], "Zr78": [5.47, 2.47, 7.47], "Zr85": [4.02, 10.94, 5.0], "Zr89": [5.55, 8.3, 4.37], "Zr93": [7.95, 6.24, 4.14], "Zr102": [7.58, 8.22, 7.21], "Zr103": [4.16, 2.17, 10.56], "Zr106": [4.81, 9.86, 8.12], "H108": [6.89, 9.34, 5.48]}}, {"charge": "−1", "unpaired_electrons": 0, "carriers": "some trapped elsewhere in the film", "lowest_of_the_charges_tried_at_fermi_levels": "above 4.49 eV", "formation_energy_in_hse06_ev": 9.25, "formation_energy_in_r2scan_ev": 8.56, "correction_included_in_hse06_ev": 0.15, "bonds_of_the_added_H": "Zr at 2.02, Zr at 2.12, Zr at 2.32 Å", "trapped_pairs": [{"what": "a pair of electrons", "mainly_on": [{"atom": "Zr85", "share": 0.23, "from_the_added_atom_angstrom": 3.4, "bonds": "O at 2.05, O at 2.10, O at 2.12, O at 2.19, O at 2.23, O at 2.30 Å"}, {"atom": "Zr73", "share": 0.22, "from_the_added_atom_angstrom": 4.7, "bonds": "O at 2.11, O at 2.13, O at 2.15, O at 2.22, O at 2.29, O at 2.34, O at 2.48 Å"}, {"atom": "Zr91", "share": 0.12, "from_the_added_atom_angstrom": 5.6, "bonds": "O at 2.12, O at 2.14, O at 2.16, O at 2.17, O at 2.18, O at 2.35, O at 2.39, O at 2.46 Å"}]}], "other_minima": [{"uncorrected_energy_over_this_in_hse06_ev": 0.13, "unpaired_electrons": 2}, {"uncorrected_energy_over_this_in_hse06_ev": 0.39, "unpaired_electrons": 2}, {"uncorrected_energy_over_this_in_hse06_ev": 0.58, "unpaired_electrons": 0, "carriers": "on or beside the defect"}], "unpaired_electrons_tried_in_either_method": [0, 2], "starts": {"HSE06": 5, "r²SCAN": 27}, "largest_force_ev_per_angstrom": 0.033, "relaxed_positions_of_atoms_that_moved_over_0.15_angstrom": {"O1": [5.79, 8.04, 8.38], "O2": [8.81, 9.75, 6.59], "O10": [1.55, 5.82, 6.87], "O15": [5.94, 10.76, 1.15], "O18": [6.78, 10.31, 7.87], "O19": [3.94, 9.3, 10.71], "O24": [4.56, 9.11, 6.21], "O25": [5.44, 8.29, 1.98], "O27": [6.75, 1.9, 5.97], "O33": [5.77, 2.67, 0.78], "O34": [9.28, 8.37, 8.54], "O35": [1.31, 7.7, 5.01], "O39": [7.13, 4.57, 9.93], "O40": [0.92, 5.34, 4.26], "O45": [0.63, 8.06, 7.47], "O47": [5.59, -0.36, 3.66], "O48": [9.94, 6.26, 10.44], "O49": [5.23, 0.78, 9.45], "O51": [4.54, 1.94, 4.13], "O54": [1.86, 5.44, 9.42], "O57": [6.6, 7.04, 10.82], "O64": [3.41, 9.13, 3.59], "O69": [7.69, 6.43, 8.34], "Zr72": [10.6, 9.72, 7.63], "Zr73": [2.69, 7.85, 6.66], "Zr75": [2.84, 3.01, 4.43], "Zr77": [0.3, 6.59, 8.9], "Zr78": [5.44, 2.44, 7.49], "Zr82": [7.72, 3.6, 0.58], "Zr85": [3.87, 10.79, 5.12], "Zr87": [5.78, 1.48, 2.6], "Zr89": [5.51, 8.32, 4.36], "Zr102": [7.5, 8.23, 7.16], "Zr103": [4.18, 2.16, 10.61], "Zr105": [8.34, 0.96, 7.06], "Zr106": [4.79, 9.85, 8.24], "H108": [6.94, 9.28, 5.4]}}]}